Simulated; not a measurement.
{"series": "Loss of NCO from Ga(NCO)Z2 as a radical, in the gas", "what_changes": "the ligand Z, which stays", "about": "These values are gathered from the members' own records, and the series may have further members that aren't given here. A pair of members is compared in the methods that have both. The methods disagree on it if two put it in opposite orders, each by more than any stated margin, and it's otherwise too close to tell if one is within that margin. Signs are counted likewise. A percentage is null where the mean size is within the margin. Agreement between methods doesn't show that they're right.", "quantities": [{"quantity": "the reaction's enthalpy at 298 K, in kJ/mol", "methods_and_checks": ["Single points, in Gaussian bases, on PBE0-D3(BJ) structures, with shared vibrational and spin–orbit terms. CCSD(T) is in a triple-zeta basis, with MP2's correction to quadruple zeta. A member may never have been made. The check that follows covers only the members that are marked as within it. On 36 measured main-group bond enthalpies (nearly all to H, halogens or alkyls, and none of them to Ga or In), ωB97M-V is off by a mean of 10 kJ/mol (3.1%), and passes the marks that were set beforehand."], "members": [{"member": "GaH2(NCO) (Z = H)", "ωB97M-V": 439.8, "PBE0-D3(BJ)": 437.2, "r²SCAN-D4": 430.4, "ωB97M(2)": 450.1, "CCSD(T)": 447.6}, {"member": "GaMe2(NCO) (Z = Me)", "ωB97M-V": 452.1, "PBE0-D3(BJ)": 448.7, "r²SCAN-D4": 441.1, "ωB97M(2)": 461.9, "CCSD(T)": 459.9}, {"member": "GaCl2(NCO) (Z = Cl)", "ωB97M-V": 395.4, "PBE0-D3(BJ)": 391.7, "r²SCAN-D4": 383.7, "ωB97M(2)": 407.7, "CCSD(T)": 407.6}, {"member": "Ga(NCO)3 (Z = NCO, isocyanato)", "ωB97M-V": 407.0, "PBE0-D3(BJ)": 402.0, "r²SCAN-D4": 390.0, "ωB97M(2)": 416.6, "CCSD(T)": 416.9}], "agreement": {"margin": 4.0, "all methods": {"on_each_member's_sign": {"agree": 4, "disagree": 0}, "on_each_pair's_order": {"agree": 6, "disagree": 0}}, "PBE0-D3(BJ) against ωB97M-V": {"on_each_member's_sign": {"agree": 4, "disagree": 0}, "on_each_pair's_order": {"agree": 6, "disagree": 0}, "mean_difference": -3.68, "mean_absolute_difference_as_percent_of_the_mean_size": 0.9, "mean_absolute_difference_in_changes_between_members_as_percent_of_their_mean_size": 3.7}, "r²SCAN-D4 against ωB97M-V": {"on_each_member's_sign": {"agree": 4, "disagree": 0}, "on_each_pair's_order": {"agree": 6, "disagree": 0}, "mean_difference": -12.3, "mean_absolute_difference_as_percent_of_the_mean_size": 2.9, "mean_absolute_difference_in_changes_between_members_as_percent_of_their_mean_size": 11.6}, "ωB97M(2) against ωB97M-V": {"on_each_member's_sign": {"agree": 4, "disagree": 0}, "on_each_pair's_order": {"agree": 6, "disagree": 0}, "mean_difference": 10.5, "mean_absolute_difference_as_percent_of_the_mean_size": 2.5, "mean_absolute_difference_in_changes_between_members_as_percent_of_their_mean_size": 4.2}, "CCSD(T) against ωB97M-V": {"on_each_member's_sign": {"agree": 4, "disagree": 0}, "on_each_pair's_order": {"agree": 6, "disagree": 0}, "mean_difference": 9.42, "mean_absolute_difference_as_percent_of_the_mean_size": 2.2, "mean_absolute_difference_in_changes_between_members_as_percent_of_their_mean_size": 7.5}}}, {"quantity": "the length of the bond that breaks, in Å", "methods_and_checks": ["Relaxed in PBE0-D3(BJ), in the DFT code. On 33 measured gas-phase bond lengths, PBE0-D3(BJ) is off by a mean of 0.009 Å (0.5%), and passes the marks that were set beforehand."], "members": [{"member": "GaH2(NCO) (Z = H)", "PBE0-D3(BJ)": 1.834}, {"member": "GaMe2(NCO) (Z = Me)", "PBE0-D3(BJ)": 1.858}, {"member": "GaCl2(NCO) (Z = Cl)", "PBE0-D3(BJ)": 1.802}, {"member": "Ga(NCO)3 (Z = NCO, isocyanato)", "PBE0-D3(BJ)": 1.798}]}]}